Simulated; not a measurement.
{"formula": "BaLaCuTeSe2", "space_group": "Cmcm", "property": "lattice thermal conductivity", "of": {"temperature_K": 300}, "method": {"name": "harmonic phonons by finite displacements in r²SCAN+rVV10", "program": "Our DFT code for the forces and phonopy 4.13 for the interpolation, with our own scripts for the force constants and sums", "known_error": "In our tests of r²SCAN, 11 of 136 crystals with a measured structure had an imaginary mode, and in 7 crystals whose lowest mode was at 20i to 73i cm⁻¹, VASP's lay within 9 cm⁻¹ of it."}, "notes": ["Wavevectors q are in the reciprocal axes of the conventional cell. After ≡ comes the shortest equivalent one.", "The values leave out spin–orbit coupling.", "The remaining notes are on the crystal's structure and ground state.", "r²SCAN+rVV10 puts Cu's and Ag's filled d levels too high, so such a compound's gap is typically 0.6 to 1.1 eV too narrow, and can close."], "caution": "Some of these results are doubtful; see the notes after them.", "structure": {"cell": {"a": 4.337, "b": 14.332, "c": 11.715}, "sites": [["Ba", "4c", 0, 0.2323, 0.25], ["La", "4a", 0, 0, 0], ["Cu", "4c", 0, 0.5278, 0.25], ["Te", "4c", 0, 0.9188, 0.25], ["Se", "8f", 0, 0.3701, 0.5797]], "relaxed_in": "r²SCAN+rVV10", "starting_structure": "a calculated one from the Open Quantum Materials Database"}, "values": {"conductivity_W_per_m_K": null}, "ground_state": {"method": "r²SCAN+rVV10", "program": "our DFT code", "energy_above_hull_meV_per_atom": 27, "magnetic_order": "none"}, "notes_on_the_results": {"notes": ["No conductivity was calculated, since the Boltzmann equation needs every phonon to be real.", "There are imaginary modes at 2 of the 6 wavevectors that were calculated. The lowest calculated mode is 23i cm⁻¹ at the zone-boundary point q = (1, 0, 0) ≡ (0, 1, 0). It has 38% of its kinetic energy on Ba, 29% on Se and 19% on La, and moves the atoms mostly along c. Ba moves furthest. So the crystal would probably distort at 0 K, unless zero-point motion prevents it. Heat can make such a structure stable, which harmonic phonons can't show."]}, "run_times": {"this_property": ["Our DFT code, r²SCAN+rVV10 single point (12 atoms, 96 k-points): 30 s on 4 vCPUs (AMD EPYC).", "Our DFT code, r²SCAN+rVV10 single point, 55 runs: from 16 s (12 atoms, 96 k-points) to 51 s (24 atoms, 48 k-points) on 16 vCPUs (AMD EPYC), summing to 35 min.", "Our DFT code, r²SCAN DFPT permittivity and Born charges with their ground state (12 atoms, 80 k-points, further k-points of its own for the field's response): 57 s on 16 vCPUs (AMD EPYC).", "phonopy, phonon spectrum and thermal properties from given force constants (12 atoms): 3 s on 4 vCPUs (AMD EPYC).", "phonopy, phonon density of states from given force constants (12 atoms): 2 s on 4 vCPUs (AMD EPYC).", "Together these used 9.5 vCPU-hours."]}}